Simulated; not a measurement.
{"formula": "YPd2B2C", "space_group": "I4/mmm", "property": "phonon spectrum", "method": {"name": "harmonic phonons by finite displacements in r²SCAN", "program": "The DFT code for the forces and phonopy 4.13 for the interpolation, with our own scripts for the force constants and sums", "known_error": "In our tests on crystals that r²SCAN makes metals without moments, the entropy at 298 K was typically 2% from the measured one and at worst 13% too low (13 crystals), the highest optical frequency at Γ, without any longitudinal shift, typically 4% and at worst 14% (14), and the zone's boundary wasn't tested."}, "notes": ["The force constants are from frozen waves at 10 distinct wavevectors, on a superlattice that is at least 10 Å across.", "The electrons are smeared by 0.15 eV, which weakens any anomaly that comes from the Fermi surface.", "The sums over the modes are given whether or not the crystal survives to each temperature, and leave out anharmonicity, thermal expansion and the electrons' part.", "The k-points can move a metal's low modes far: in our tests a denser mesh raised one by half in one metal, and made a large imaginary one real in another.", "An instability that the Fermi surface causes between the calculated wavevectors could be missed, as could a weak one to a uniform strain.", "The Debye temperature is that of a Debye spectrum with the same mean frequency, and can lie far from the usual one, which rests on the sound waves.", "The dispersion's lines are in the reciprocal axes of the conventional cell, and run from Γ up to the wave that doubles the primitive cell. A point with * is interpolated, which is least sure for the lowest branches, and can make a real mode imaginary.", "Wavevectors q are in the reciprocal axes of the conventional cell."], "values": {"has_imaginary_modes": false, "highest_frequency_cm-1": 1363, "optical_frequencies_at_gamma_cm-1": [87, 101, 101, 141, 251, 251, 311, 311, 368, 380, 380, 406, 406, 889, 1359], "frequencies_at_zone_boundary_cm-1": {"q = (0, 0, 1)": [48, 48, 67, 93, 94, 94, 148, 237, 237, 310, 321, 321, 323, 323, 451, 451, 893, 1363], "q = (1/2, 0, 1/2)": [52, 100, 101, 130, 156, 173, 180, 189, 202, 262, 326, 372, 373, 380, 414, 423, 855, 1352], "q = (1/2, 1/2, 0)": [70, 75, 82, 88, 129, 135, 154, 205, 265, 335, 339, 344, 360, 379, 407, 422, 869, 1344]}, "dispersion_cm-1": {"(ζ, 0, 0)": {"ζ = 0": [0, 0, 0, 87, 101, 101, 141, 251, 251, 311, 311, 368, 380, 380, 406, 406, 889, 1359], "ζ = 1/4*": [47, 72, 86, 123, 123, 132, 134, 234, 236, 322, 346, 347, 385, 394, 398, 403, 869, 1360], "ζ = 1/2": [32, 100, 110, 112, 154, 177, 179, 188, 199, 275, 328, 372, 378, 392, 399, 414, 852, 1354], "ζ = 3/4*": [78, 99, 100, 106, 113, 118, 145, 224, 237, 264, 327, 342, 353, 366, 429, 437, 882, 1354], "ζ = 1": [48, 48, 67, 93, 94, 94, 148, 237, 237, 310, 321, 321, 323, 323, 451, 451, 893, 1363]}, "(ζ, ζ, 0)": {"ζ = 0": [0, 0, 0, 87, 101, 101, 141, 251, 251, 311, 311, 368, 380, 380, 406, 406, 889, 1359], "ζ = 1/8*": [40, 42, 79, 93, 112, 127, 136, 236, 250, 317, 333, 363, 382, 389, 399, 408, 880, 1360], "ζ = 1/4": [66, 73, 81, 121, 131, 131, 191, 197, 241, 327, 351, 360, 384, 388, 404, 406, 866, 1358], "ζ = 3/8*": [73, 79, 91, 113, 128, 142, 147, 220, 247, 334, 343, 360, 369, 389, 393, 419, 865, 1349], "ζ = 1/2": [70, 75, 82, 88, 129, 135, 154, 205, 265, 335, 339, 344, 360, 379, 407, 422, 869, 1344]}, "(0, 0, ζ)": {"ζ = 0": [0, 0, 0, 87, 101, 101, 141, 251, 251, 311, 311, 368, 380, 380, 406, 406, 889, 1359], "ζ = 1/4*": [18, 18, 48, 90, 100, 100, 135, 249, 249, 310, 310, 359, 359, 361, 420, 420, 890, 1359], "ζ = 1/2": [34, 34, 90, 94, 96, 96, 119, 243, 243, 312, 312, 334, 334, 343, 435, 435, 892, 1359], "ζ = 3/4*": [44, 44, 83, 94, 95, 95, 134, 238, 238, 318, 318, 321, 324, 324, 446, 446, 892, 1362], "ζ = 1": [48, 48, 67, 93, 94, 94, 148, 237, 237, 310, 321, 321, 323, 323, 451, 451, 893, 1363]}}, "density_of_states": {"bin_width_cm-1": 100, "percent_of_modes": [15, 27, 11, 26, 11, 0, 0, 0, 6, 0, 0, 0, 0, 6]}, "mean_frequency_cm-1": 334, "mean_frequency_by_element_cm-1": {"Y": 121, "Pd": 161, "B": 498, "C": 570}, "debye_temperature_of_the_mean_frequency_K": 642, "widest_gap_cm-1": 450, "branch_groups": [{"branches": 16, "range_cm-1": [0, 451], "kinetic_energy_percent": {"Pd": 37, "B": 29, "Y": 19, "C": 15}}, {"branches": 1, "range_cm-1": [851, 893], "kinetic_energy_percent": {"B": 100}}, {"branches": 1, "range_cm-1": [1343, 1363], "kinetic_energy_percent": {"C": 66, "B": 34}}], "zero_point_energy_meV_per_atom": 62.2, "vibrational_free_energy_meV_per_atom": {"50 K": 62, "100 K": 59, "200 K": 47, "298 K": 25, "600 K": -77, "1000 K": -268}, "vibrational_entropy_J_per_K_mol_atoms": {"50 K": 2.2, "100 K": 7.4, "200 K": 17.1, "298 K": 24.5, "600 K": 39.6, "1000 K": 51.7}, "isochoric_heat_capacity_J_per_K_mol_atoms": {"50 K": 4.8, "100 K": 10.5, "200 K": 17.1, "298 K": 19.9, "600 K": 23.0, "1000 K": 24.1}, "isochoric_specific_heat_at_298_K_J_per_g_K": 0.357, "mean_on_site_force_constant_N_per_m": {"Y": 83, "Pd": 201, "B": 211, "C": 356}, "rms_displacement_along_one_axis_at_298_K_Å": {"Y": 0.085, "Pd": 0.077, "B": 0.094, "C": 0.091}, "rms_displacement_along_one_axis_at_0_K_Å": {"Y": 0.041, "Pd": 0.036, "B": 0.065, "C": 0.062}, "rms_displacement_by_axis_at_298_K_Å": {"Y": {"c": 0.095, "perpendicular to c": 0.08}, "Pd": {"c": 0.093, "perpendicular to c": 0.067}, "B": {"c": 0.098, "perpendicular to c": 0.091}, "C": {"c": 0.094, "perpendicular to c": 0.09}}}, "structure": {"cell": {"a": 3.751, "c": 10.798}, "sites": [["Y", "2a", 0, 0, 0], ["Pd", "4d", 0, 0.5, 0.25], ["B", "4e", 0, 0, 0.3638], ["C", "2b", 0, 0, 0.5]], "relaxed_in": "r²SCAN", "starting_structure": "a calculated one from the Materials Cloud three-dimensional crystals database, as copied in the data set Massive Atomic Diversity"}, "ground_state": {"method": "r²SCAN", "program": "dft", "energy_above_hull_meV_per_atom": 64, "magnetic_order": "none"}, "notes_on_the_results": {"notes": ["The zone's boundary is listed only where a wave doubles the cell. The softest mode there has 92% of its kinetic energy on Pd, and moves the atoms mostly perpendicular to c."]}, "run_times": {"this_property": ["r²SCAN single point (6 atoms, 2,048 k-points): 17 s on 4 vCPUs (AMD EPYC).", "r²SCAN single point, 41 runs: from 15 s (6 atoms, 2,048 k-points) to 1.9 min (24 atoms, 512 k-points) on 16 vCPUs (AMD EPYC), summing to 43 min.", "phonopy, phonon spectrum and thermal properties from given force constants (6 atoms): 2 s on 4 vCPUs (Intel Xeon).", "phonopy, phonon density of states from given force constants (6 atoms): 2 s on 4 vCPUs (Intel Xeon).", "phonopy, phonon dispersion from given force constants (6 atoms): 3 s on 4 vCPUs (Intel Xeon).", "Together these used 12 vCPU-hours."]}}